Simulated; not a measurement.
{"property": "XPS core-level shifts at a defect", "host": "zinc-blende ZnS", "formula": "ZnS", "space_group": "F-43m", "defect": "a vacancy of S next to an interstitial H", "symbol": "v_S–H_i(+1)", "charge": 1, "series": ["Core-level shifts of the host's atoms around an interstitial guest next to a vacancy of S in zinc-blende ZnS"], "method": "Every value is calculated by DFT, and not measured, in the plane-wave PAW program VASP 6.6.1. The cell has 216 sites, on a lattice from r²SCAN in our DFT code, with one mean-value k-point, a cutoff of 320 eV, a finer grid for the density than usual and the PAW files H, S_GW and Zn. The start is the lowest state of this charge in an earlier search of many sites, shapes and spins, in r²SCAN and HSE06. Its relaxation is in the meta-GGA r²SCAN, as a closed shell. That state's bonds, charges and core levels are used to choose at most three atoms, within 5.5 Å of the defect. On that structure, r²SCAN, the screened hybrid HSE06 and the GGA PBEsol give each one's binding energy as the difference of two total energies (ΔSCF), without and with a whole core hole. Its electron leaves the cell, the valence electrons relax, and the atoms and the other core electrons are held. The hole has no spin, and there is no spin–orbit coupling. Such an energy holds a constant of the PAW file, so only its shift is given, from a reference in the same supercell. Our own code aligns each cell with the perfect one by its far atoms' core levels, and takes out the potential of a charged defect's images, as Kumagai and Oba's point charges (Phys. Rev. B 89, 195205) in the crystal's calculated static permittivity. Bader charges are from critic2, with the smooth valence density summed in the whole density's basins, so they can differ from all-electron ones. The warm-ups start from neutral atoms' density, which in a charged cell draws a harmless warning from VASP's mixer (BRMIX).", "definitions": "A positive shift is to a higher binding energy. It's that between two peaks of one sample, with one Fermi level, in the limit of few defects. A defect that moves the Fermi level also moves all the peaks together, which isn't counted. A charged defect's own potential is counted, with no screening by free carriers or by a nearby defect of the other sign. The initial-state part is from the Kohn–Sham core level in the ground state, and the screening part is the rest, which is negative where the electrons screen the hole better than at the reference. The final state is the one that an SCF with a closed shell reached, and there are no satellites, widths or intensities. Few atoms lie beside a dilute defect, so a shift doesn't show that its peak could be seen. A small v is a vacancy.", "lab_check": "This method missed its lab check, whose mark was a mean miss of 25%. On 36 shifts of a host's atom with one or two known bonds changed, r²SCAN's mean miss was 0.63 eV, or 56% of the measured shifts' mean size (59% in HSE06 and 52% in PBEsol). Of the 34 that were measured at 0.3 eV or more, it gave 33 the right sign and 1 almost no shift, but it gave the smaller shift of Si–H in silicon the wrong sign. All are lines of O, C, Si, Ge or As, so no metal's line was checked, and none was measured at a lone defect in a bulk crystal. They are of the same bond at a surface, at an interface or in a film, where its strain, screening and charge differ. Our shift was too large in 13 of the 14 where our defect was charged (mostly O–H), and too small in 15 of the 22 where it was neutral. On 6 shifts between two forms of a guest, mostly in heavily doped or implanted samples, r²SCAN's mean miss was 2.55 eV (89%), with every sign right. Most of that miss is from two shifts in SiO₂ between forms of opposite charge, which it made about 2.5 times too large.", "known_error": "In our tests in r²SCAN, a cell about twice as large moved 35 shifts at 16 charged defects by a mean 0.02 eV (1.5% of their mean size) and at most 0.08, and 12 shifts at 6 neutral ones by a mean 0.04 eV (6%) and at most 0.15, at a deep defect in silicon. A cutoff of 600 eV with harder PAW files for the light elements moved 20 shifts by a mean 0.01 eV (0.7%). Like atoms' core levels in the perfect cells differ by up to 0.04 eV, and mostly by under 0.01, so a shift of under 0.1 eV means little. Searching 61 defects again, with three times the random moves, found a lower state at 7 of their 183 stable charges (4%).", "notes": ["H has no core level.", "In our tests on a few gas molecules, the frozen core of this PAW file for S made S 2p shifts about 6% larger than all-electron ΔSCF's in PySCF."], "lines": [{"line": "Zn 2p", "atom": "Zn3", "which": "the Zn whose bonds the defect changes most, or one of several such, which is on or near a site of its own, 1.8 Å from the nearest part of the defect", "neighbours_in_r²SCAN": "1 H at 1.79 Å and 3 S at 2.33 to 2.39 Å", "Bader_charge_in_r²SCAN_e": 0.91, "against": "the line of Zn in the perfect crystal", "shift_eV": {"r²SCAN": 0.56, "HSE06": 0.6, "PBEsol": 0.52}, "agreement_between_methods": "The three methods agree on the sign. They span 0.08 eV, or 14% of their mean size.", "parts_in_r²SCAN_eV": {"initial_state": 0.54, "screening": 0.02}, "alignment_and_images_included_in_r²SCAN_eV": 0.24, "reference_sites_in_r²SCAN": [{"neighbours": "4 S at 2.33 Å", "Bader_charge_e": 0.94}]}, {"line": "S 2p", "atom": "S12", "which": "of the S at and around the defect, the one with the largest initial-state shift, which is on or near a site of its own, 3.8 Å from the nearest part of the defect", "neighbours_in_r²SCAN": "4 Zn at 2.25 to 2.37 Å", "Bader_charge_in_r²SCAN_e": -0.93, "against": "the line of S in the perfect crystal", "shift_eV": {"r²SCAN": 0.57, "HSE06": 0.58, "PBEsol": 0.53}, "agreement_between_methods": "The three methods agree on the sign. They span 0.05 eV, or 9% of their mean size.", "parts_in_r²SCAN_eV": {"initial_state": 0.57, "screening": 0.0}, "alignment_and_images_included_in_r²SCAN_eV": 0.23, "reference_sites_in_r²SCAN": [{"neighbours": "4 Zn at 2.33 Å", "Bader_charge_e": -0.94}]}, {"line": "Zn 2p", "atom": "Zn5", "which": "of the Zn at and around the defect, the one with the largest initial-state shift, which is on or near a site of its own, 2.9 Å from the nearest part of the defect", "neighbours_in_r²SCAN": "3 S at 2.25 Å", "Bader_charge_in_r²SCAN_e": 0.91, "against": "the line of Zn in the perfect crystal", "shift_eV": {"r²SCAN": 1.03, "HSE06": 1.08, "PBEsol": 0.96}, "agreement_between_methods": "The three methods agree on the sign. They span 0.12 eV, or 12% of their mean size.", "parts_in_r²SCAN_eV": {"initial_state": 1.01, "screening": 0.02}, "alignment_and_images_included_in_r²SCAN_eV": 0.23, "reference_sites_in_r²SCAN": [{"neighbours": "4 S at 2.33 Å", "Bader_charge_e": 0.94}]}], "structure_in_r²SCAN": {"shape": "One H lies between the sites, with 2 Zn at 1.79 Å. A 4-fold site of S is empty, 0.68 Å from the H.", "largest_force_eV_per_Å": 0.02, "triplet_above_the_closed_shell_at_this_structure_and_k_point_eV": 3.15, "nearest_and_most_shifted_atoms": {"columns": "atom, x, y and z (Å from the defect's middle), Bader charge (e), and initial-state shift (eV; S 2p and Zn 2p) from its own site in the perfect crystal, or for one of the defect's own atoms from its reference", "rows": ["H1 0.001 -0.342 -0.001 -0.44 –", "Zn2 1.165 -1.033 1.164 +0.91 +0.54", "Zn3 -1.169 -1.035 -1.163 +0.91 +0.54", "Zn4 -1.651 1.981 1.651 +0.91 +1.01", "Zn5 1.648 1.986 -1.649 +0.91 +1.01", "S6 0.023 -2.351 -2.670 -0.94 +0.32", "S7 2.672 -2.351 -0.023 -0.94 +0.32", "S8 -0.024 -2.350 2.673 -0.94 +0.31", "S9 -2.674 -2.352 0.026 -0.94 +0.31", "S10 2.566 0.305 2.569 -0.94 +0.41", "S11 -2.570 0.304 -2.567 -0.94 +0.41", "S12 0.018 3.062 2.706 -0.93 +0.57", "S13 -2.707 3.061 -0.018 -0.93 +0.57", "S14 2.706 3.062 0.021 -0.93 +0.57", "S15 -0.021 3.062 -2.707 -0.93 +0.56", "S16 2.713 0.315 -2.714 -0.93 +0.53"]}, "primitive_cell_Å": ["2.6951 -2.6951 0.0000", "-2.6951 0.0000 -2.6951", "2.6951 2.6951 0.0000"], "supercell_matrix": [[-3, 0, 3], [-3, 0, -3], [-3, -6, -3]], "nearest_image_Å": 16.2}, "run_times": ["r²SCAN relaxation in VASP, with core levels and a triplet's single point (216 atoms): 1,483 s on 16 vCPUs (AMD EPYC).", "r²SCAN relaxation of the perfect cell in VASP, with core levels (216 atoms): 794 s on 16 vCPUs (Intel Xeon).", "r²SCAN single point in VASP, and its Bader charges in critic2, 2 runs (216 atoms): 1,096 to 1,267 s each on 16 vCPUs (AMD EPYC, Intel Xeon).", "r²SCAN single points without a core hole and with each, in VASP, from a semilocal warm-up, 3 runs (216 atoms): 1,336 to 2,889 s each on 16 vCPUs (AMD EPYC).", "HSE06 single point without a core hole, in VASP, from a semilocal warm-up, 2 runs (216 atoms): 3,442 to 4,677 s each on 16 vCPUs (AMD EPYC).", "HSE06 single point with a core hole, in VASP, from a semilocal warm-up, 5 runs (216 atoms): 3,780 to 4,643 s each on 16 vCPUs (AMD EPYC, Intel Xeon).", "PBEsol single points without a core hole and with each, in VASP, from a semilocal warm-up, 3 runs (216 atoms): 1,178 to 1,433 s each on 16 vCPUs (AMD EPYC, Intel Xeon).", "PBEsol single point without a core hole, in VASP, from a semilocal warm-up (216 atoms): 475 s on 16 vCPUs (AMD EPYC)."]}